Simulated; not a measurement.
{"formula": "CdZn3Te4", "space_group": "P-43m", "property": "a calculation that gave no result", "of": {"calculation": "a search for hops corrected by DFT", "settings": {"ion": "Zn", "by": "interstitial", "directions": 1}}, "method": {"name": "a search for hops corrected by DFT, for the crystal as relaxed in r²SCAN+rVV10", "program": "UPET 0.3.1, and the DFT code"}, "notes": ["The remaining notes are on the crystal's structure and ground state.", "The gap in r²SCAN+rVV10 is typically 20 to 30% too narrow, by our tests.", "With spin–orbit coupling a gap in r²SCAN+rVV10 is usually too narrow, so it needn't be nearer the real one than the gap without."], "structure": {"cell": {"a": 6.192}, "sites": [["Cd", "1a", 0, 0, 0], ["Zn", "3c", 0, 0.5, 0.5], ["Te", "4e", 0.2598, 0.2598, 0.2598]], "relaxed_in": "r²SCAN+rVV10", "starting_structure": "an ordered model of a disordered alloy, made by putting other elements into a structure from the Materials Project or the Crystallography Open Database and relaxing it with the learned potential PET-OMat"}, "ground_state": {"method": "r²SCAN+rVV10", "program": "dft", "energy_above_hull_meV_per_atom": 11, "magnetic_order": "none"}, "notes_on_the_results": {"notes": ["No barrier is given for interstitial Zn, since DFT moves the saddle's atoms so far from the learned potential's places that it may be another one. The search ran in the learned potential PET-MAD, in a supercell of 64 atoms that repeats every 12.4 Å, with the crystal's lattice held. The interstitial is made by adding Zn²⁺, against a uniform background charge. As the potential relaxes it in this supercell, without DFT, the interstitial can rest in several forms. Form A is at (0.00, 0.00, 0.50), with 4 Te at 2.73 Å and 2 Cd at 3.22 to 3.25 Å. Form B, which is 0.02 eV higher, is at (0.50, 0.50, 0.50), with 4 Te at 2.65 Å and 6 Zn at 3.20 Å. Form C, which is 0.12 eV higher, is at (0.25, 0.25, 0.75), with 1 Cd at 2.79 Å, 6 Te at 3.07 to 3.22 Å and 3 Zn at 2.72 Å. In r²SCAN+rVV10, form B is the lowest, and form A is 0.04 eV higher and form C is 0.51 eV higher. Energies are counted from the interstitial's lowest form, and the potential's values, in the same supercell, are in brackets. Those, and the lengths of the hops, come from structures that the potential relaxed and DFT didn't. The interstitial's hop calculated in r²SCAN+rVV10 is one from form A to form C, of 2.68 Å along ⟨111⟩, with its saddle at 0.52 eV (0.43). For the lowest interstitial, DFT's energy is that of a structure which the potential relaxed and DFT didn't. The potential's own energies, on structures that it relaxed and DFT didn't, give 0.43 eV in this supercell. Taken as they stand, DFT's give a path in all three directions at 0.52 eV. That figure fails a check, so it may be far off, and doesn't count as a value. The potential's own figures are also in doubt, since the interstitial's forms shift against each other by 0.19 eV between supercells of 64 and 256 atoms. Within one search, any second potential only recalculates the energies, with no atom moved, and its figures aren't given here."]}, "run_times": {"this_calculation": ["The learned potential PET-MAD, relaxations and nudged elastic bands for an interstitial's hops (65 atoms, at least 4 paths, minima and saddles relaxed again with 257 atoms): 3.3 min on 16 vCPUs (AMD EPYC).", "The learned potential PET-MAD, finite-difference Hessian to precondition DFT's steps, 4 runs (65 atoms): 53 to 61 s each on 4 vCPUs (AMD EPYC), summing to 3.8 min.", "r²SCAN+rVV10 single point, 11 runs (65 atoms, 1 k-point, charged cell): 13 to 20 s each on 16 vCPUs (AMD EPYC), summing to 3.2 min.", "Together these used 2.0 vCPU-hours."]}}